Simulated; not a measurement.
{"material": "TaPt₃ on InAs(001)", "family": "metallic compounds on III–V and II–VI semiconductors", "design": {"semiconductor": "InAs", "face": "(001)", "contact": "TaPt3"}, "name": "TaPt₃ on InAs(001)", "semiconductor": "InAs", "semiconductor_face": "(001)", "contact": "TaPt3", "contact_structure": "relaxed from COD 1523695", "contact_space_group": "P2_1/m", "spin": "none, so any magnetic order is left out", "terminating_element": null, "segregated_element": null, "method": "Periodic cells of alternating semiconductor and contact, each with two interfaces and its own orientation of the contact, which takes the strain. The learned potential PET-MAD chose each cell's endings and arrangement. Our DFT code then relaxed all but the semiconductor's middle in r²SCAN (PAW, 480 eV). A barrier joins r²SCAN's Fermi level to the bulk's HSE06 band edges through the electrostatic potential in that middle, with spin–orbit coupling in the valence edge. It and the interface energy are means of the cell's two interfaces. The interface energy is against the bulk semiconductor and the strained contact, whose strain energy is the learned potential's, at the chemical potentials given, which are in the middle of any range that is left free, and against the pure element for any added atoms. That with no reservoir has each cell at the potentials that favour it least, of those that the two crystals allow. A relaxation has settled once its forces are under 0.12 eV/Å and the next step promises under 0.03 eV, or once they are under 0.35 eV/Å and two steps have gained under 0.03 eV.", "check_against_measurements": {"summary": "This method failed its comparison with measurements on such contacts. Against 47 published barriers of cleanly laid contacts on III–V crystals, nearly all pure metals and two on an antimony-covered face, it was 0.30 eV off (root mean square), and 0.19 eV too low on average. The difference between two contacts on one crystal was 0.22 eV off, which is worse than the 0.17 eV of predicting none, though the difference between two semiconductors under one metal did beat that. These compounds, the ordered alloys and interface energies are unchecked. So these values are this method's, and aren't known to be a real contact's.", "properties": {}}, "notes": ["with one cell, the barrier is that of the arrangement found, and another search could give a different one", "arsenic's chemical potential is against its layers as r²SCAN relaxed them, which lie much further apart than in grey arsenic", "every interface is clean and at 0 K; the search lets the outer 3 to 4 Å of each crystal mix, which for a reactive metal can take up most or all of the contact, as that may be only 11 Å thick", "the search is short and can miss the lowest arrangement, and the barriers have no image lowering or band bending", "the k-mesh is shifted to leave out the zone's centre, so states at a band's very edge aren't sampled; a negative barrier means that the Fermi level lies in the band, and its size is rough", "VASP supplied the band edges' small steps from the k-mesh to the true extrema, and the spin–orbit shift"], "caution": "Some of these results are doubtful; see the notes after them.", "electron_barrier_eV": -0.29, "hole_barrier_eV": 0.54, "hse06_band_gap_eV": 0.25, "interface_energy_J_per_m2": 1.15, "interface_energy_with_no_reservoir_J_per_m2": 1.35, "values_are": "means over the cells", "cells_without_a_result": 0, "barrier_standard_error_eV": 0.14, "barrier_standard_error_is": "from the 0.14 eV by which such a contact's cells usually scatter", "chemical_potentials_against_the_elements_eV": {"In": -0.39, "As": -0.39, "Ta": -1.54, "Pt": -0.51}, "cells": [{"contact_face": "(001)", "contact_strains_percent": [6.6, -3.6], "area_angstrom2": 111.9, "formula": "As51In48Pt108Ta35", "electron_barrier_eV": -0.29, "hole_barrier_eV": 0.54, "interface_energy_J_per_m2": 1.15, "rough_electron_barriers_at_the_semiconductors_upper_and_lower_faces_from_the_field_in_its_middle_eV": [-0.38, -0.21], "k_mesh": [4, 2, 1], "largest_force_eV_per_angstrom": 0.034, "relaxation_settled": true, "thickest_mixed_layer_angstrom": 1.3, "contact_atoms": 143, "contact_atoms_over_3.6_angstrom_from_the_semiconductors": 105, "structure_from_the_learned_potential": {"lattice_angstrom": [[4.319, 8.638, 0.0], [-8.638, 8.638, 0.0], [0.051, 3.159, 45.298]], "species": ["Pt", "Pt", "Pt", "Pt", "Pt", "Pt", "Ta", "Pt", "Ta", "Pt", "Ta", "Pt", "Ta", "Pt", "Pt", "Pt", "Ta", "Ta", "Ta", "As", "Pt", "Pt", "Pt", "Pt", "Pt", "Pt", "Pt", "Pt", "Pt", "Pt", "Pt", "Pt", "As", "As", "In", "In", "In", "In", "In", "In", "As", "As", "As", "As", "As", "As", "In", "In", "In", "In", "In", "In", "As", "As", "As", "As", "As", "As", "In", "In", "In", "In", "In", "In", "As", "As", "As", "As", "As", "As", "In", "In", "In", "In", "In", "In", "As", "As", "As", "As", "As", "As", "In", "In", "In", "In", "In", "In", "As", "As", "As", "As", "As", "As", "In", "In", "In", "In", "In", "In", "As", "As", "As", "As", "As", "As", "In", "In", "In", "In", "In", "In", "As", "As", "As", "As", "As", "As", "In", "In", "In", "In", "In", "In", "As", "As", "As", "As", "As", "Pt", "Pt", "Pt", "Pt", "As", "Pt", "Pt", "Pt", "Pt", "Pt", "Pt", "Pt", "Pt", "Ta", "Ta", "Ta", "Ta", "Pt", "Pt", "Pt", "Pt", "Pt", "Pt", "Pt", "Pt", "Ta", "Pt", "Pt", "Pt", "Pt", "Ta", "Ta", "Ta", "Pt", "Pt", "Pt", "Pt", "Ta", "Ta", "Ta", "Ta", "Pt", "Pt", "Pt", "Pt", "Pt", "Pt", "Pt", "Pt", "Pt", "Pt", "Pt", "Pt", "Ta", "Ta", "Ta", "Ta", "Pt", "Pt", "Pt", "Pt", "Pt", "Pt", "Pt", "Pt", "Pt", "Pt", "Pt", "Pt", "Pt", "Pt", "Pt", "Pt", "Ta", "Ta", "Ta", "Ta", "Pt", "Pt", "Pt", "Pt", "Pt", "Pt", "Pt", "Pt", "Pt", "Pt", "Pt", "Pt", "Ta", "Ta", "Ta", "Ta", "Pt", "Pt", "Pt", "Pt", "Pt", "Pt", "Pt", "Pt", "Ta", "Ta", "Ta", "Ta", "Pt", "Pt", "Pt", "Pt", "Pt", "Pt", "Pt", "Pt"], "cartesian_positions_angstrom": [[-1.86, 2.238, -16.305], [-3.503, 15.73, -16.289], [-5.543, 11.445, -16.276], [-5.261, 8.748, -16.237], [-0.222, 9.254, -16.204], [-3.216, 13.064, -16.229], [-2.653, 7.62, -16.166], [-0.003, 6.547, -16.219], [-7.964, 9.804, -16.193], [2.47, 8.166, -16.206], [-0.451, 11.995, -16.14], [-5.052, 6.03, -16.178], [-5.846, 14.149, -16.143], [-2.394, 4.898, -16.151], [0.454, 3.835, -16.157], [-2.867, 10.329, -16.142], [-0.684, 5.074, -14.101], [-6.168, 7.401, -14.105], [-3.942, 11.69, -14.064], [0.966, 9.203, -14.037], [-1.737, 13.339, -13.956], [-6.155, 10.06, -13.96], [-4.238, 17.191, -13.968], [1.571, 6.789, -13.933], [-6.439, 12.817, -13.872], [-2.706, 3.065, -13.899], [-3.631, 8.958, -13.829], [-1.125, 7.68, -13.826], [-1.176, 10.64, -13.81], [-4.245, 14.459, -13.757], [-3.348, 5.844, -13.698], [0.011, 2.599, -13.568], [-0.116, 12.49, -12.404], [-4.507, 7.391, -12.134], [2.62, 6.256, -11.596], [-2.652, 10.586, -11.51], [-6.772, 10.75, -11.486], [-1.631, 2.21, -11.492], [-2.785, 14.898, -11.434], [-1.906, 6.532, -11.406], [2.236, 8.583, -10.129], [-6.454, 12.89, -9.922], [-6.632, 8.568, -9.945], [-2.259, 12.801, -9.919], [-2.045, 4.331, -9.905], [-2.12, 8.638, -9.82], [-0.002, 12.95, -8.468], [0.127, 8.696, -8.45], [-4.408, 8.572, -8.431], [4.234, 8.654, -8.366], [0.051, 4.374, -8.329], [-4.339, 12.894, -8.306], [-0.001, 2.178, -6.86], [0.025, 6.553, -6.879], [0.024, 10.818, -6.898], [-4.33, 6.436, -6.892], [-4.331, 10.715, -6.861], [-4.334, 15.109, -6.869], [-6.478, 6.478, -5.344], [-6.478, 10.797, -5.344], [2.16, 6.478, -5.344], [-2.16, 2.16, -5.344], [-2.16, 6.478, -5.344], [-2.16, 10.797, -5.344], [-6.478, 8.638, -3.818], [-6.478, 12.957, -3.818], [2.16, 8.638, -3.818], [-2.16, 4.319, -3.818], [-2.16, 8.638, -3.818], [-2.16, 12.957, -3.818], [0.0, 12.957, -2.29], [-4.319, 8.638, -2.29], [-4.319, 12.957, -2.29], [-4.319, 17.276, -2.29], [0.0, 4.319, -2.29], [0.0, 8.638, -2.29], [-4.319, 6.478, -0.764], [-4.319, 10.797, -0.764], [-4.319, 15.116, -0.764], [0.0, 2.16, -0.764], [0.0, 6.478, -0.764], [0.0, 10.797, -0.764], [-2.16, 2.16, 0.764], [-2.16, 6.478, 0.764], [-2.16, 10.797, 0.764], [-2.16, 15.116, 0.764], [-6.478, 10.797, 0.764], [2.16, 6.478, 0.764], [-2.16, 4.319, 2.29], [-2.16, 8.638, 2.29], [-2.16, 12.957, 2.29], [-6.478, 8.638, 2.29], [-6.478, 12.957, 2.29], [2.16, 8.638, 2.29], [-4.319, 17.276, 3.818], [0.0, 4.319, 3.818], [0.0, 8.638, 3.818], [0.0, 12.957, 3.818], [-4.319, 8.638, 3.818], [-4.319, 12.957, 3.818], [0.0, 2.16, 5.344], [0.0, 6.478, 5.344], [0.0, 10.797, 5.344], [-4.319, 6.478, 5.344], [-4.319, 10.797, 5.344], [-4.319, 15.116, 5.344], [-2.168, 15.141, 6.818], [-6.495, 10.827, 6.888], [2.156, 6.502, 6.864], [2.169, 10.832, 6.904], [-2.15, 6.461, 6.848], [-2.148, 10.711, 6.808], [-2.309, 12.906, 8.208], [-1.923, 8.602, 8.376], [1.976, 4.374, 8.445], [2.145, 8.655, 8.445], [-6.488, 8.631, 8.42], [-2.123, 4.37, 8.499], [-4.177, 8.51, 9.686], [-0.151, 13.028, 9.704], [-4.425, 13.127, 9.8], [-4.358, 17.014, 9.966], [0.133, 8.35, 10.174], [-0.042, 4.931, 10.186], [-4.111, 10.684, 11.252], [-0.535, 10.872, 11.255], [-1.799, 14.717, 11.288], [-0.106, 2.221, 11.29], [-2.989, 6.623, 11.306], [-4.262, 15.021, 11.646], [0.301, 6.956, 12.456], [0.454, 4.211, 12.793], [-2.343, 10.765, 12.948], [2.423, 5.715, 12.95], [-1.661, 2.418, 13.123], [-4.85, 9.22, 13.148], [0.208, 12.337, 13.144], [-2.112, 8.05, 13.161], [-4.585, 6.476, 13.209], [2.911, 8.194, 13.246], [-7.412, 10.239, 13.228], [-2.57, 13.442, 13.244], [0.328, 9.513, 13.254], [-1.932, 5.264, 13.26], [-4.966, 11.96, 13.303], [-7.1, 7.626, 13.421], [-6.16, 13.181, 15.386], [-0.164, 5.511, 15.328], [-0.765, 10.916, 15.402], [-3.368, 12.002, 15.436], [-8.372, 8.798, 15.473], [1.934, 9.804, 15.457], [-2.835, 6.598, 15.464], [-0.422, 8.214, 15.437], [-3.125, 9.33, 15.446], [-5.434, 7.72, 15.494], [-5.772, 10.494, 15.481], [-2.576, 3.904, 15.469], [-3.62, 14.777, 15.487], [-0.971, 13.625, 15.481], [0.049, 2.846, 15.446], [2.203, 7.166, 15.572], [-4.57, 6.366, 17.733], [-2.426, 10.696, 17.717], [0.808, 4.216, 17.686], [2.934, 8.533, 17.75], [-1.812, 5.319, 17.715], [0.291, 9.639, 17.716], [-5.05, 11.822, 17.734], [-7.196, 7.493, 17.719], [-2.125, 8.021, 17.741], [0.042, 12.311, 17.723], [-5.34, 14.491, 17.732], [-7.511, 10.175, 17.702], [-4.818, 9.138, 17.763], [-2.632, 13.439, 17.772], [0.532, 6.946, 17.745], [-1.56, 2.644, 17.746], [-0.482, 8.235, 19.985], [-2.639, 3.917, 19.971], [-3.706, 14.722, 19.975], [-5.884, 10.405, 19.967], [-3.144, 9.322, 19.995], [-0.977, 13.643, 19.998], [2.247, 7.164, 20.0], [0.103, 2.848, 19.975], [-2.88, 6.625, 20.026], [-0.734, 10.951, 20.023], [-6.125, 13.116, 20.018], [-8.281, 8.796, 20.006], [-5.588, 7.693, 20.029], [-3.441, 12.003, 20.027], [-0.192, 5.524, 20.021], [1.94, 9.847, 20.02], [-4.204, 10.604, 22.261], [-6.357, 6.286, 22.263], [1.191, 8.446, 22.261], [-0.966, 4.126, 22.255], [-1.516, 9.496, 22.27], [-3.673, 5.172, 22.271], [-4.748, 15.977, 22.254], [-6.914, 11.654, 22.261], [-1.264, 6.803, 22.301], [0.885, 11.124, 22.296], [-4.493, 13.287, 22.291], [-6.663, 8.968, 22.292], [-3.92, 7.889, 22.304], [-1.765, 12.211, 22.308], [1.479, 5.732, 22.3], [-0.682, 1.413, 22.288], [-4.971, 9.173, 24.524], [-2.805, 13.491, 24.537], [0.424, 7.014, 24.52], [-1.752, 2.688, 24.505], [-2.299, 8.118, 24.557], [-0.138, 12.439, 24.569], [-5.519, 14.603, 24.538], [-7.699, 10.276, 24.554], [-2.575, 10.802, 24.569], [-4.728, 6.484, 24.576], [2.809, 8.644, 24.555], [0.663, 4.325, 24.546], [0.178, 9.756, 24.578], [-1.972, 5.439, 24.574], [-7.344, 7.592, 24.565], [-5.203, 11.92, 24.559], [-3.993, 7.872, 26.821], [-1.848, 12.177, 26.841], [1.428, 5.721, 26.77], [-0.8, 1.393, 26.787], [-1.186, 6.809, 26.813], [0.956, 11.151, 26.792], [-4.428, 13.315, 26.778], [-6.597, 8.988, 26.778], [-1.541, 9.487, 26.843], [-3.655, 5.194, 26.861], [-4.718, 16.004, 26.788], [-6.886, 11.678, 26.817], [-4.214, 10.613, 26.842], [-6.318, 6.297, 26.888], [1.183, 8.459, 26.857], [-0.934, 4.105, 26.798]]}, "structure_relaxed_in_r2scan": {"lattice_angstrom": [[4.319, 8.638, 0.0], [-8.638, 8.638, 0.0], [0.085, 3.179, 45.281]], "species": ["Pt", "Pt", "Pt", "Pt", "Pt", "Pt", "Ta", "Pt", "Ta", "Pt", "Ta", "Pt", "Ta", "Pt", "Pt", "Pt", "Ta", "Ta", "Ta", "As", "Pt", "Pt", "Pt", "Pt", "Pt", "Pt", "Pt", "Pt", "Pt", "Pt", "Pt", "Pt", "As", "As", "In", "In", "In", "In", "In", "In", "As", "As", "As", "As", "As", "As", "In", "In", "In", "In", "In", "In", "As", "As", "As", "As", "As", "As", "In", "In", "In", "In", "In", "In", "As", "As", "As", "As", "As", "As", "In", "In", "In", "In", "In", "In", "As", "As", "As", "As", "As", "As", "In", "In", "In", "In", "In", "In", "As", "As", "As", "As", "As", "As", "In", "In", "In", "In", "In", "In", "As", "As", "As", "As", "As", "As", "In", "In", "In", "In", "In", "In", "As", "As", "As", "As", "As", "As", "In", "In", "In", "In", "In", "In", "As", "As", "As", "As", "As", "Pt", "Pt", "Pt", "Pt", "As", "Pt", "Pt", "Pt", "Pt", "Pt", "Pt", "Pt", "Pt", "Ta", "Ta", "Ta", "Ta", "Pt", "Pt", "Pt", "Pt", "Pt", "Pt", "Pt", "Pt", "Ta", "Pt", "Pt", "Pt", "Pt", "Ta", "Ta", "Ta", "Pt", "Pt", "Pt", "Pt", "Ta", "Ta", "Ta", "Ta", "Pt", "Pt", "Pt", "Pt", "Pt", "Pt", "Pt", "Pt", "Pt", "Pt", "Pt", "Pt", "Ta", "Ta", "Ta", "Ta", "Pt", "Pt", "Pt", "Pt", "Pt", "Pt", "Pt", "Pt", "Pt", "Pt", "Pt", "Pt", "Pt", "Pt", "Pt", "Pt", "Ta", "Ta", "Ta", "Ta", "Pt", "Pt", "Pt", "Pt", "Pt", "Pt", "Pt", "Pt", "Pt", "Pt", "Pt", "Pt", "Ta", "Ta", "Ta", "Ta", "Pt", "Pt", "Pt", "Pt", "Pt", "Pt", "Pt", "Pt", "Ta", "Ta", "Ta", "Ta", "Pt", "Pt", "Pt", "Pt", "Pt", "Pt", "Pt", "Pt"], "cartesian_positions_angstrom": [[-1.841, 2.221, -16.302], [-3.504, 15.741, -16.303], [-5.576, 11.433, -16.303], [-5.293, 8.722, -16.283], [-0.293, 9.235, -16.214], [-3.291, 13.065, -16.226], [-2.664, 7.598, -16.198], [-0.007, 6.531, -16.247], [-7.957, 9.803, -16.2], [2.371, 8.152, -16.187], [-0.426, 11.991, -16.143], [-5.102, 6.005, -16.24], [-5.856, 14.127, -16.126], [-2.382, 4.879, -16.182], [0.434, 3.834, -16.166], [-2.941, 10.324, -16.167], [-0.697, 5.002, -14.1], [-6.2, 7.351, -14.149], [-3.948, 11.629, -14.004], [1.009, 9.15, -14.092], [-1.734, 13.301, -14.006], [-6.172, 10.012, -14.003], [-4.226, 17.19, -13.984], [1.531, 6.705, -13.958], [-6.391, 12.756, -13.82], [-2.689, 3.02, -13.903], [-3.681, 8.827, -13.962], [-1.114, 7.657, -13.92], [-1.26, 10.624, -13.854], [-4.256, 14.436, -13.775], [-3.351, 5.773, -13.704], [0.031, 2.595, -13.536], [-0.144, 12.416, -12.408], [-4.51, 7.362, -12.166], [2.574, 6.206, -11.607], [-2.782, 10.656, -11.508], [-6.666, 10.796, -11.511], [-1.651, 2.207, -11.499], [-2.742, 14.935, -11.447], [-1.862, 6.575, -11.467], [2.236, 8.567, -10.13], [-6.436, 12.891, -9.866], [-6.613, 8.596, -9.938], [-2.226, 12.854, -9.892], [-2.043, 4.359, -9.923], [-2.118, 8.676, -9.868], [0.017, 12.984, -8.456], [0.119, 8.716, -8.465], [-4.386, 8.585, -8.442], [4.244, 8.683, -8.377], [0.034, 4.394, -8.328], [-4.303, 12.923, -8.291], [-0.005, 2.198, -6.851], [0.02, 6.575, -6.871], [0.026, 10.835, -6.893], [-4.324, 6.465, -6.877], [-4.326, 10.729, -6.854], [-4.332, 15.142, -6.858], [-6.478, 6.478, -5.344], [-6.478, 10.797, -5.344], [2.16, 6.478, -5.344], [-2.16, 2.16, -5.344], [-2.16, 6.478, -5.344], [-2.16, 10.797, -5.344], [-6.478, 8.638, -3.818], [-6.478, 12.957, -3.818], [2.16, 8.638, -3.818], [-2.16, 4.319, -3.818], [-2.16, 8.638, -3.818], [-2.16, 12.957, -3.818], [0.0, 12.957, -2.29], [-4.319, 8.638, -2.29], [-4.319, 12.957, -2.29], [-4.319, 17.276, -2.29], [0.0, 4.319, -2.29], [0.0, 8.638, -2.29], [-4.319, 6.478, -0.764], [-4.319, 10.797, -0.764], [-4.319, 15.116, -0.764], [0.0, 2.16, -0.764], [0.0, 6.478, -0.764], [0.0, 10.797, -0.764], [-2.16, 2.16, 0.764], [-2.16, 6.478, 0.764], [-2.16, 10.797, 0.764], [-2.16, 15.116, 0.764], [-6.478, 10.797, 0.764], [2.16, 6.478, 0.764], [-2.16, 4.319, 2.29], [-2.16, 8.638, 2.29], [-2.16, 12.957, 2.29], [-6.478, 8.638, 2.29], [-6.478, 12.957, 2.29], [2.16, 8.638, 2.29], [-4.319, 17.276, 3.818], [0.0, 4.319, 3.818], [0.0, 8.638, 3.818], [0.0, 12.957, 3.818], [-4.319, 8.638, 3.818], [-4.319, 12.957, 3.818], [0.0, 2.16, 5.344], [0.0, 6.478, 5.344], [0.0, 10.797, 5.344], [-4.319, 6.478, 5.344], [-4.319, 10.797, 5.344], [-4.319, 15.116, 5.344], [-2.167, 15.147, 6.834], [-6.494, 10.806, 6.903], [2.154, 6.486, 6.884], [2.164, 10.83, 6.911], [-2.154, 6.443, 6.872], [-2.149, 10.698, 6.817], [-2.307, 12.902, 8.214], [-1.913, 8.595, 8.387], [1.936, 4.353, 8.449], [2.173, 8.646, 8.429], [-6.495, 8.622, 8.44], [-2.15, 4.347, 8.516], [-4.177, 8.508, 9.693], [-0.185, 13.018, 9.745], [-4.444, 13.091, 9.785], [-4.365, 16.981, 10.021], [0.177, 8.403, 10.183], [-0.084, 4.876, 10.25], [-4.077, 10.658, 11.25], [-0.539, 10.876, 11.298], [-1.755, 14.748, 11.31], [-0.135, 2.199, 11.3], [-2.955, 6.647, 11.323], [-4.28, 14.95, 11.671], [0.332, 6.966, 12.434], [0.429, 4.237, 12.899], [-2.369, 10.781, 13.028], [2.409, 5.709, 12.948], [-1.632, 2.446, 13.197], [-4.856, 9.228, 13.167], [0.206, 12.336, 13.208], [-2.082, 8.037, 13.208], [-4.55, 6.494, 13.25], [2.903, 8.173, 13.261], [-7.403, 10.291, 13.24], [-2.51, 13.478, 13.273], [0.334, 9.48, 13.288], [-1.958, 5.259, 13.282], [-4.96, 11.968, 13.288], [-7.115, 7.632, 13.401], [-6.15, 13.198, 15.399], [-0.202, 5.526, 15.393], [-0.78, 10.929, 15.433], [-3.406, 12.034, 15.455], [-8.356, 8.811, 15.467], [1.893, 9.821, 15.486], [-2.86, 6.614, 15.499], [-0.413, 8.224, 15.487], [-3.125, 9.358, 15.455], [-5.482, 7.745, 15.494], [-5.753, 10.522, 15.48], [-2.543, 3.92, 15.52], [-3.589, 14.789, 15.498], [-0.944, 13.634, 15.509], [0.059, 2.846, 15.483], [2.176, 7.18, 15.574], [-4.583, 6.365, 17.755], [-2.434, 10.69, 17.736], [0.822, 4.21, 17.71], [2.922, 8.516, 17.748], [-1.821, 5.334, 17.734], [0.275, 9.644, 17.723], [-5.061, 11.834, 17.722], [-7.206, 7.491, 17.718], [-2.123, 8.026, 17.754], [0.064, 12.306, 17.723], [-5.307, 14.493, 17.729], [-7.478, 10.174, 17.704], [-4.793, 9.145, 17.763], [-2.592, 13.435, 17.787], [0.541, 6.944, 17.771], [-1.523, 2.637, 17.767], [-0.481, 8.238, 19.994], [-2.632, 3.92, 19.972], [-3.688, 14.725, 19.973], [-5.873, 10.416, 19.966], [-3.125, 9.332, 19.99], [-0.962, 13.653, 19.998], [2.265, 7.179, 19.986], [0.123, 2.858, 19.974], [-2.876, 6.63, 20.037], [-0.726, 10.961, 20.028], [-6.103, 13.13, 20.025], [-8.272, 8.802, 20.0], [-5.604, 7.712, 20.034], [-3.462, 12.012, 20.033], [-0.204, 5.532, 20.029], [1.926, 9.858, 20.018], [-4.184, 10.599, 22.257], [-6.334, 6.279, 22.257], [1.216, 8.44, 22.25], [-0.949, 4.122, 22.253], [-1.528, 9.494, 22.266], [-3.675, 5.17, 22.272], [-4.756, 15.978, 22.239], [-6.92, 11.647, 22.259], [-1.278, 6.8, 22.3], [0.879, 11.118, 22.29], [-4.497, 13.286, 22.285], [-6.675, 8.963, 22.285], [-3.936, 7.889, 22.304], [-1.765, 12.215, 22.305], [1.48, 5.732, 22.292], [-0.69, 1.415, 22.276], [-5.012, 9.177, 24.513], [-2.823, 13.5, 24.527], [0.394, 7.018, 24.495], [-1.786, 2.695, 24.494], [-2.327, 8.124, 24.547], [-0.15, 12.45, 24.572], [-5.538, 14.613, 24.524], [-7.751, 10.283, 24.553], [-2.557, 10.81, 24.562], [-4.713, 6.488, 24.578], [2.824, 8.655, 24.557], [0.683, 4.336, 24.537], [0.194, 9.768, 24.546], [-1.956, 5.448, 24.566], [-7.332, 7.603, 24.54], [-5.184, 11.935, 24.532], [-3.982, 7.867, 26.8], [-1.856, 12.183, 26.824], [1.422, 5.722, 26.749], [-0.83, 1.407, 26.8], [-1.204, 6.805, 26.785], [0.928, 11.149, 26.767], [-4.441, 13.334, 26.737], [-6.618, 8.989, 26.752], [-1.498, 9.487, 26.799], [-3.617, 5.189, 26.861], [-4.701, 16.022, 26.753], [-6.854, 11.682, 26.766], [-4.18, 10.619, 26.8], [-6.305, 6.313, 26.891], [1.204, 8.458, 26.819], [-0.883, 4.1, 26.793]]}}], "notes_on_the_results": {"notes": ["at electron barriers under 0.11 eV the Fermi level is inside r²SCAN's own conduction band, whose electrons may hold the barrier up", "the search could add or remove atoms at the chemical potentials given, as if from a reservoir, and the interface energy includes what that gained; had the two crystals been their only source, with pure elements left over, the same cells would give 1.35 J/m², or less if those elements reacted in turn"]}, "run_times": ["structure search with the learned potential PET-MAD (242 atoms): 949 s on 16 vCPUs (Intel Xeon).", "r²SCAN relaxation in our DFT code (242 atoms): 634 s on 60 vCPUs (Intel Xeon).", "r²SCAN single point in our DFT code (242 atoms): 1,711 s on 60 vCPUs (Intel Xeon)."]}